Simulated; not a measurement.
{"formula": "Tl2Pb(TeO3)2", "space_group": "R-3m", "property": "effective masses", "method": {"name": "r²SCAN+rVV10 without spin–orbit coupling or phonons, as the bare bands' conductivity masses, averaged over each edge's carriers at 300 K", "program": "The DFT code and BoltzTraP2 26.3.1", "known_error": "In our tests against HSE06 with spin–orbit coupling, r²SCAN's mean masses were 8% off for the electrons of 12 semiconductors and 13% off for the holes of nine, which were mostly too light."}, "notes": ["A carrier's mass is the harmonic mean over directions.", "The distance to the next band is the least at one k-point, among the states within 0.1 eV of the edge.", "Spin–orbit coupling on its heavy atoms can change the masses markedly.", "The remaining notes are on the crystal's structure and ground state.", "The gap in r²SCAN+rVV10 is typically 20 to 30% too narrow, by our tests.", "With spin–orbit coupling a gap in r²SCAN+rVV10 is usually too narrow, so it needn't be nearer the real one than the gap without."], "structure": {"cell": {"a": 6.166, "c": 19.761}, "sites": [["Tl", "6c", 0, 0, 0.1875], ["Pb", "3a", 0, 0, 0], ["Te", "6c", 0, 0, 0.3795], ["O", "18h", 0.1577, 0.8423, 0.58]], "relaxed_in": "r²SCAN+rVV10", "starting_structure": "a calculated one from the Alexandria database"}, "values": {"electron_mass_mₑ": 0.51, "electron_masses_by_direction_mₑ": {"in the ab plane": 1.1, "along c": 0.25}, "electron_density_of_states_mass_mₑ": 1.0, "effective_density_of_conduction_states_at_300_K_per_cm3": 2.6e+19, "conduction_bottom_at": "Γ", "distance_to_the_next_conduction_band_eV": 0.4, "hole_mass_mₑ": 2.0, "hole_masses_by_direction_mₑ": {"in the ab plane": 2.2, "along c": 1.8}, "hole_density_of_states_mass_mₑ": 3.6, "effective_density_of_valence_states_at_300_K_per_cm3": 1.7e+20, "valence_top_at": "Γ", "distance_to_the_next_valence_band_eV": 0.37}, "ground_state": {"method": "r²SCAN+rVV10", "program": "dft", "energy_above_hull_meV_per_atom": 84, "magnetic_order": "none"}, "run_times": {"this_property": ["r²SCAN+rVV10 single point with band energies, 2 runs (11 atoms, 50 k-points): 5 s (bands at 1 k-point) and 7 s (bands at 32 k-points) on 4 vCPUs (AMD EPYC).", "r²SCAN+rVV10 single point with band energies, 5 runs (11 atoms, 50 k-points): from 5 s (bands at 199 k-points) to 14 s (bands at 320 k-points) on 16 vCPUs, summing to 46 s.", "BoltzTraP2, band interpolation and Boltzmann transport (11 atoms, 5 bands, 612 irreducible k-points): 17 s on 4 vCPUs (AMD EPYC).", "Together these used 14 vCPU-minutes."]}}